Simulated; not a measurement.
{"formula": "LiNi3Cl8", "space_group": "C2/m", "property": "magnetic ordering temperature, exchange couplings and magnons", "method": {"name": "r²SCAN linear response, with a classical Monte Carlo", "program": "The DFT code and UppASD 6.0.2"}, "notes": ["These values belong to the calculated collinear order, which may well not be the real one, and another order would have others.", "The spins are turned slightly, with all the electrons free to relax, and the energy is mapped on E = −Σ J e·e over pairs of unit vectors, so a positive J favours parallel spins.", "The response leaves out the U with which the crystal was relaxed.", "The model leaves out anisotropy, which can hold a collinear order against a small gain.", "The Curie–Weiss temperature is much rougher than an ordering temperature, and can have the wrong sign where couplings compete.", "A coupling's neighbours are the number of such pairs that an atom of its first site has, on average.", "An element's sites are numbered as they come in the structure.", "The remaining notes are on the crystal's structure and ground state.", "r²SCAN+U+rVV10 can choose the wrong magnetic order, or give one to a crystal that really has none."], "caution": "Some of these results are doubtful; see the notes after them.", "values": {"curie_temperature_K": null, "mean_field_temperature_K": 93, "curie_weiss_temperature_K": 70, "model_keeps_the_order": false, "magnon_bandwidth_meV": null, "mean_spins_with_what_they_induce_μB": {"Ni1": 1.47, "Ni2": 1.77}, "chief_couplings": [{"pair": "Ni2–Ni2", "distance_Å": 3.44, "neighbours": 2, "J_meV": 1.86}, {"pair": "Ni2–Ni2", "distance_Å": 6.89, "neighbours": 2, "J_meV": 2.15}, {"pair": "Ni2–Ni2", "distance_Å": 6.94, "neighbours": 2, "J_meV": 2.52}, {"pair": "Ni2–Ni2", "distance_Å": 6.94, "neighbours": 2, "J_meV": -0.74}, {"pair": "Ni2–Ni2", "distance_Å": 6.99, "neighbours": 2, "J_meV": 1.76}, {"pair": "Ni2–Ni2", "distance_Å": 6.99, "neighbours": 2, "J_meV": -0.63}, {"pair": "Ni1–Ni2", "distance_Å": 3.47, "neighbours": 4, "J_meV": 0.66}, {"pair": "Ni1–Ni1", "distance_Å": 6.85, "neighbours": 2, "J_meV": 6.11}, {"pair": "Ni1–Ni1", "distance_Å": 6.89, "neighbours": 2, "J_meV": 4.79}]}, "structure": {"cell": {"a": 12.042, "b": 6.886, "c": 6.851, "beta": 124.02}, "sites": [["Li", "2a", 0, 0, 0], ["Ni", "2b", 0, 0.5, 0], ["Ni", "4e", 0.25, 0.25, 0], ["Cl", "4i", 0.2471, 0, 0.2318], ["Cl", "4i", 0.2539, 0, 0.7583], ["Cl", "8j", 0.0098, 0.2622, 0.7685]], "relaxed_in": "r²SCAN+U+rVV10 (U = 2.4 eV on Ni)", "starting_structure": "a calculated one from the Alexandria database"}, "ground_state": {"method": "r²SCAN+U+rVV10", "program": "dft", "energy_above_hull_meV_per_atom": 57, "magnetic_order": "ferromagnetic", "kind_of_order_is_decided_in_this_method": false}, "notes_on_the_results": {"notes": ["An oxide or a halide without a gap is often a false metal, whose couplings can be far from the real crystal's.", "In this calculation it is a metal. The moment on Cl2 (0.21 μB) counts as induced, and not as a spin. Induced moments are by Hirshfeld's partitioning.", "All of one atom's couplings add up to: Ni1 +23.2, Ni2 +16.3 meV. The model fades them out between 12 and 24 Å, and each sum is of the faded ones, though the chief couplings are given whole.", "Cooled in UppASD, the model ends in a spiral or canted state, 0.04 meV per spin below this order. That gain is 0.4% of the cooled state's energy. In that state the Ni1–Ni2 pairs at 3.47 Å that are parallel in this order have a mean cosine of +0.75, and the Ni1–Ni1 pairs at 6.99 Å that are parallel in this order have a mean cosine of +0.12.", "In a classical Monte Carlo (UppASD) the cooled state orders at 56 K, against 93 K in mean field. Since that state isn't the collinear order that was calculated, only the mean-field figure, which is nearly the same for both, is given as a value.", "The response is on a k-mesh of 392 points, with a smearing of 0.1 eV.", "A metal's distant couplings converge slowly. In our test on 142 metals of up to 16 atoms, by the force theorem, a k-mesh 1.5 times as fine, with the couplings faded out by 36 Å, changed the mean-field temperature by a median 1%. It changed those stiffnesses and magnon speeds that we would give as values by a median 3%, and one in ten by over 14%, and it reversed the order's stability against small turns in 9 of the metals.", "The remaining notes are on the crystal's structure and ground state.", "The magnetic order is undecided, since the lowest states are too close to rank with confidence.", "The ground state's Fermi level lies about 0.3 eV below a gap of about 2.3 eV, with 1 hole between them for every 12 atoms.", "The crystal comes out as a metal with its U, which suits insulators: a U favours moments, and an order of charges or orbitals that would open a gap can be missed."]}, "run_times": {"this_property": ["r²SCAN single point (12 atoms, 4×4×4 k-mesh, spin-polarised, light settings): 30 s on 4 vCPUs (Intel Xeon).", "r²SCAN single point with exchange couplings (12 atoms, 392 k-points, spin-polarised): 8.7 min on 8 vCPUs (Intel Xeon).", "UppASD, classical Heisenberg Monte Carlo temperature scan with the model's ground state (3 spins and 1,106 couplings per cell, supercells of some thousands of spins): 4.1 min on 2 vCPUs (AMD EPYC).", "Together these used 79 vCPU-minutes."]}}